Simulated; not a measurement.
{"formula": "Ba2GaIrO6", "space_group": "Fm-3m", "property": "magnetic ordering temperature, exchange couplings and magnons", "method": {"name": "r²SCAN linear response, with a classical Monte Carlo", "program": "The DFT code and UppASD 6.0.2"}, "notes": ["These values belong to the calculated collinear order, which may well not be the real one, and another order would have others.", "The spins are turned slightly, with all the electrons free to relax, and the energy is mapped on E = −Σ J e·e over pairs of unit vectors, so a positive J favours parallel spins.", "The Curie–Weiss temperature is much rougher than an ordering temperature, and can have the wrong sign where couplings compete.", "A coupling's neighbours are the number of such pairs that an atom of its first site has, on average.", "The values leave out spin–orbit coupling.", "The remaining notes are on the crystal's structure and ground state.", "Without a U, r²SCAN can turn an insulating oxide or halide with moments into a metal.", "The magnetic orders were compared without spin–orbit coupling, which is strong on Ir, and can change which is lowest.", "r²SCAN can give a metal moments that are too large, or that the real one lacks, and can choose the wrong order."], "caution": "Some of these results are doubtful; see the notes after them.", "structure": {"cell": {"a": 7.992}, "sites": [["Ba", "8c", 0.25, 0.25, 0.25], ["Ga", "4a", 0, 0, 0], ["Ir", "4b", 0.5, 0.5, 0.5], ["O", "24e", 0.2509, 0, 0]], "relaxed_in": "r²SCAN", "starting_structure": "a calculated one from the Alexandria database"}, "values": {"curie_temperature_K": 150, "mean_field_temperature_K": 224, "curie_weiss_temperature_K": 224, "model_keeps_the_order": true, "magnon_bandwidth_meV": 103, "spin_wave_stiffness_meV_Å2": 166, "exchange_stiffness_pJ_per_m": 1.0, "mean_spins_with_what_they_induce_μB": {"Ir": 2.0}, "chief_couplings": [{"pair": "Ir–Ir", "distance_Å": 5.65, "neighbours": 12, "J_meV": 6.72}, {"pair": "Ir–Ir", "distance_Å": 7.99, "neighbours": 6, "J_meV": -3.16}, {"pair": "Ir–Ir", "distance_Å": 9.79, "neighbours": 24, "J_meV": -0.12}]}, "ground_state": {"method": "r²SCAN", "program": "dft", "energy_above_hull_meV_per_atom": 49, "magnetic_order": "ferromagnetic"}, "notes_on_the_results": {"notes": ["An oxide or a halide without a gap is often a false metal, whose couplings can be far from the real crystal's.", "In this calculation it is a metal. The moment on O (0.15 μB) counts as induced, and not as a spin. Induced moments are by Hirshfeld's partitioning.", "All of one atom's couplings add up to: Ir +57.9 meV. The model fades them out between 12 and 24 Å, and each sum is of the faded ones, though the chief couplings are given whole.", "In the model this order is stable against every small turn, so no spiral, canting or other order lies lower.", "The magnons are from linear spin-wave theory without anisotropy. The higher magnons would be broadened by the electrons' spin flips.", "The response is on a k-mesh of 729 points, with a smearing of 0.1 eV.", "A metal's distant couplings converge slowly. In our test on 142 metals of up to 16 atoms, by the force theorem, a k-mesh 1.5 times as fine, with the couplings faded out by 36 Å, changed the mean-field temperature by a median 1%. It changed those stiffnesses and magnon speeds that we would give as values by a median 3%, and one in ten by over 14%, and it reversed the order's stability against small turns in 9 of the metals.", "The remaining notes are on the crystal's structure and ground state.", "The Ir ions lie on a symmetry axis and, by a rough count from the net moment, may have their d level partly filled. Uniform strains that split it led to no clearly lower state, but no run started from a Jahn–Teller distortion that alternates from ion to ion. So r²SCAN could have missed a gap that needs such a distortion, or an order of the orbitals or charges.", "By the formula's charges, its Ir has four 5d electrons, and in an octahedron spin–orbit coupling usually leaves such an ion with no moment (J = 0). So the real crystal may well have no moments on Ir, and no order of them. In our tests K₂OsBr₆ and Ba₂YIrO₆ kept their moments even with the coupling, though both are really non-magnetic (Warzanowski et al., doi:10.1103/PhysRevB.108.125120, 2023; and Hammerath et al., arXiv:1707.06027, 2017)."]}, "run_times": {"this_property": ["r²SCAN single point with exchange couplings (10 atoms, 9×9×9 k-mesh, spin-polarised): 5.2 min on 4 vCPUs (Intel Xeon).", "UppASD, classical Heisenberg Monte Carlo temperature scan with the model's ground state and spin waves (1 spin and 229 couplings per cell, supercells of some thousands of spins): 2.9 min on 2 vCPUs (AMD EPYC).", "Together these used 26 vCPU-minutes."]}}